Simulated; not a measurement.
{"formula": "Y2Mo2O7", "space_group": "I4_1/a", "property": "surface energy and band edges", "of": {"face": "(1 0 0)", "termination": "half a plane of YMo, with 2 O at 0.27 Å beneath it as cut"}, "method": {"name": "r²SCAN+U (U = 2.7 eV on Mo) on a slab", "program": "dft"}, "notes": ["Those differ slightly, which adds to the error of any difference between the runs, and can by itself fail a check.", "The cut leaves half of one plane on each side, and a face that ends in a whole plane can have very different values.", "The cut breaks 21.4 Y–O (2.23 to 2.53 Å) and 8.0 Mo–O (2.00 to 2.07 Å) bonds per nm², for the two new faces together.", "In the slab, the orbitals that have a U started from the crystal's own filling. The free atoms were slightly shaken. The outer ions' other fillings weren't searched, and one may lie lower.", "The slab is bare and stoichiometric. A learned potential (PET-OMat) chose its cut and starting positions, from which r²SCAN+U relaxed it.", "The remaining notes are on the crystal's structure and ground state.", "The gap in r²SCAN+U may be too narrow, but a U on Mo or W can also open a gap in a crystal that is really a metal.", "r²SCAN+U can choose the wrong magnetic order, or give one to a crystal that really has none.", "With a U, an order of the d orbitals can distort a crystal far more than it really does."], "caution": "Some of these results are doubtful; see the notes after them.", "values": {"surface_energy_J_per_m2": null, "ionisation_energy_eV": null, "electron_affinity_eV": null}, "structure": {"origin_choice": 2, "cell": {"a": 7.288, "c": 10.278}, "sites": [["Y", "8c", 0, 0, 0], ["Mo", "8d", 0, 0, 0.5], ["O", "4a", 0, 0.25, 0.125], ["O", "8e", 0, 0.25, 0.4129], ["O", "16f", 0.2102, 0.0337, 0.6334]], "relaxed_in": "r²SCAN+U (U = 2.7 eV on Mo)", "starting_structure": "a measured one from the Crystallography Open Database", "slab": {"atoms": 66, "thickness_A": 10.9, "surface_cell": {"a": 7.29, "b": 10.28, "gamma": 90.0}}}, "ground_state": {"method": "r²SCAN+U", "program": "dft", "energy_above_hull_meV_per_atom": 0, "magnetic_order": "ferromagnetic"}, "notes_on_the_results": {"notes": ["The slab, or the cell that it's set against, may not have kept the crystal's state of spins and orbitals. So its figures are unreliable, and none is given as a value.", "The remaining notes are on the crystal's structure and ground state.", "The crystal's relaxation began in space group Fd-3m with 22 atoms in the primitive cell, and didn't keep that symmetry.", "The gap depends on the magnetic order: on the k-points of the final runs in r²SCAN+U, an order with opposed spins at +9.6 meV per Mo has a gap about 0.3 eV wider than the given order's."], "on_the_method": {"known_error": "None applies, since it gives no value."}}, "run_times": {"this_property": ["The learned potential PET-OMat, first guess at the structure, which DFT may not use (22 atoms): 10 s on 4 vCPUs (Intel Xeon).", "The learned potential PET-OMat, screening and relaxations of candidate slabs, 6 runs: from 13 s (at most 96 atoms) to 5.0 min (at most 96 atoms, 8 faces) on 16 vCPUs (AMD EPYC), summing to 14 min.", "r²SCAN+U single point, 14 runs (spin-polarised): from 20 s (22 atoms, 96 k-points) to 21 min (110 atoms, 12 k-points, cell with vacuum) on 16 vCPUs (AMD EPYC), summing to 58 min.", "r²SCAN+U single point, 7 runs (spin-polarised, cell with vacuum): from 12 min (110 atoms, 12 k-points) to 77 min (110 atoms, 48 k-points) on 32 vCPUs, summing to 4.9 h.", "r²SCAN+U single point, with its SCF unconverged (110 atoms, 12 k-points, spin-polarised, cell with vacuum): 40 min on 32 vCPUs (AMD EPYC).", "r²SCAN+U single point, 4 runs (spin-polarised, cell with vacuum): from 30 min to 4.1 h (both of those: 110 atoms, 12 k-points) on 32 vCPUs, summing to 8.9 h.", "r²SCAN+U relaxation in a fixed cell, 5 runs (spin-polarised): from 76 s (22 atoms, 120 k-points, 7 steps) to 15 min (110 atoms, 12 k-points, cell with vacuum, 11 steps) on 16 vCPUs (AMD EPYC), summing to 37 min.", "r²SCAN+U single point with band energies (110 atoms, 12 k-points, bands at 17 k-points, spin-polarised, cell with vacuum): 6.2 min on 16 vCPUs (AMD EPYC).", "r²SCAN+U single point with band energies, 2 runs (22 atoms, bands at 1 k-point, spin-polarised): 10 s (3×3×3 k-mesh) and 16 s (4×4×4 k-mesh) on 4 vCPUs (AMD EPYC).", "HSE06 single point with band energies (22 atoms, 3×3×3 k-mesh, bands at 2 k-points, spin-polarised): 58 s on 16 vCPUs (AMD EPYC).", "PBEsol+U single point, 2 runs (22 atoms, 2×2×2 k-mesh, spin-polarised): 6 to 8 s each on 4 vCPUs.", "PBEsol+U search for the lowest filling of the orbitals (22 atoms, 2×2×2 k-mesh, spin-polarised, light settings): 31 s on 4 vCPUs (AMD EPYC 9R45).", "HSE06 single point with band energies (22 atoms, 3×3×3 k-mesh, bands at 2 k-points, spin-polarised): 81 s on 16 vCPUs (AMD EPYC).", "Together these used 493 vCPU-hours.", "These runs were for 8 cuts of its faces together."]}}